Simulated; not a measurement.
{"formula": "Sr2PtO3", "space_group": "Immm", "property": "infrared spectrum", "method": {"name": "r²SCAN, from the harmonic vibrations at Γ and the Born charges", "program": "dft", "known_error": "In our tests of r²SCAN on 200 measured infrared and Raman lines of 41 crystals, half of the frequencies were within 1.6% and nine in ten within 7%, soft ones worst, but no intensity was compared with a measurement."}, "notes": ["By symmetry, the optical modes are 2Ag + 2B2g + 2B3g, seen in Raman spectra alone; and 3B1u + 3B2u + 3B3u, seen in infrared spectra alone.", "Only a few kinds of bond are examined in naming a mode's motion, so it may also stretch others.", "The lines are at their harmonic, transverse frequencies, and a negative one is imaginary. Stability away from Γ wasn't calculated. Intensities are areas, averaged over directions and for a mole of the formula as it's written. A relative one has the largest as 100, and is null where symmetry forbids the line. Brackets give the direction of the field that is absorbed. Only the main shares of the kinetic energy are given.", "The values leave out spin–orbit coupling."], "caution": "Some of these results are doubtful; see the notes after them.", "structure": {"cell": {"a": 3.579, "b": 4.001, "c": 12.78}, "sites": [["Sr", "4i", 0, 0, 0.3532], ["Pt", "2a", 0, 0, 0], ["O", "2d", 0.5, 0, 0.5], ["O", "4i", 0, 0, 0.1611]], "relaxed_in": "r²SCAN", "starting_structure": "a calculated one, made by putting other elements into a structure from the Materials Project or the Crystallography Open Database and relaxing it with the learned potential PET-OMat"}, "values": {"infrared_active_lines": 9, "strongest_line_cm-1": null, "as_calculated_for_the_unstable_structure": {"strongest_line_cm-1": 645, "its_intensity_km_per_mol": 1465, "total_intensity_km_per_mol": 4005, "highest_polar_longitudinal_frequency_cm-1": 762, "lines": [{"frequency_cm-1": -172, "symmetry": "B3u (∥ a)", "relative_intensity": 0, "raman_active": false, "kinetic_energy": "O 71%, Pt 22%"}, {"frequency_cm-1": 101, "symmetry": "B1u (∥ c)", "relative_intensity": 0, "raman_active": false, "kinetic_energy": "O 60%, Pt 28%"}, {"frequency_cm-1": 116, "symmetry": "B3g", "relative_intensity": null, "raman_active": true, "kinetic_energy": "Sr 99%"}, {"frequency_cm-1": 116, "symmetry": "B2u (∥ b)", "relative_intensity": 13, "raman_active": false, "kinetic_energy": "Sr 57%, Pt 38%"}, {"frequency_cm-1": 118, "symmetry": "B2g", "relative_intensity": null, "raman_active": true, "kinetic_energy": "Sr 95%"}, {"frequency_cm-1": 159, "symmetry": "B3u (∥ a)", "relative_intensity": 13, "raman_active": false, "kinetic_energy": "Sr 48%, O 26%, Pt 26%"}, {"frequency_cm-1": 185, "symmetry": "B1u (∥ c)", "relative_intensity": 20, "raman_active": false, "kinetic_energy": "Sr 45%, O 38%, Pt 17%"}, {"frequency_cm-1": 188, "symmetry": "B2g", "relative_intensity": null, "raman_active": true, "kinetic_energy": "O 95%"}, {"frequency_cm-1": 209, "symmetry": "Ag", "relative_intensity": null, "raman_active": true, "kinetic_energy": "Sr 100%"}, {"frequency_cm-1": 250, "symmetry": "B3u (∥ a)", "relative_intensity": 20, "raman_active": false, "kinetic_energy": "O 92%"}, {"frequency_cm-1": 252, "symmetry": "B3g", "relative_intensity": null, "raman_active": true, "kinetic_energy": "O 99%"}, {"frequency_cm-1": 304, "symmetry": "B2u (∥ b)", "relative_intensity": 18, "raman_active": false, "kinetic_energy": "O 92%"}, {"frequency_cm-1": 477, "symmetry": "B1u (∥ c)", "relative_intensity": 89, "raman_active": false, "kinetic_energy": "O 91%", "motion": "stretches Pt–O"}, {"frequency_cm-1": 582, "symmetry": "Ag", "relative_intensity": null, "raman_active": true, "kinetic_energy": "O 100%", "motion": "stretches Pt–O"}, {"frequency_cm-1": 645, "symmetry": "B2u (∥ b)", "relative_intensity": 100, "raman_active": false, "kinetic_energy": "O 92%", "motion": "stretches Pt–O"}]}}, "ground_state": {"method": "r²SCAN", "program": "dft", "energy_above_hull_meV_per_atom": 22, "magnetic_order": "none"}, "notes_on_the_results": {"notes": ["The second strongest line, at 477 cm⁻¹, is 89% as strong as the strongest, so a small error could make them change places. No line or strength counts as a value, since the structure is unstable.", "The Born charges, as means over directions and each element's atoms, are 2.65 for Sr, 1.31 for Pt and −2.20 for O. A line's dipole needn't follow from the mean Born charges, since their principal values run from −1.31 to 3.06 for Pt and from −4.78 to −0.93 for O.", "An imaginary frequency means that in r²SCAN the crystal would distort along that vibration. Moving the atoms along the vibration at 172i cm⁻¹ would lower the space group to Imm2.", "The remaining notes are on the crystal's structure and ground state.", "The crystal's relaxation began in space group Imm2 with 6 atoms in the primitive cell, and ended within 0.03 Å of the higher symmetry of space group Immm.", "In our tests on compounds of Rh, Ir, Pd, Pt or Au with oxygen or a halogen, so narrow a gap in r²SCAN was typically 45 to 65% narrower than HSE06's, which may itself be too wide."]}, "run_times": {"this_property": ["r²SCAN DFPT Γ-point phonons, permittivity and Born charges with their ground state (6 atoms, 243 k-points, further k-points of its own for the field's response): 88 s on 16 vCPUs (Intel Xeon)."]}}